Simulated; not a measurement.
{"formula": "Cs2LiNp3S8", "space_group": "P1", "property": "orbital make-up of the electronic states", "method": {"name": "r²SCAN+rVV10, with Löwdin's projections of the states", "program": "our DFT code", "known_error": "In our tests on 61 crystals, our DFT code and VASP agreed within 0.05 eV on a centre and 1 point on a share nine times in ten, but another choice of orbitals often changes a share by 10 to 60% of itself, and typically moves a centre by 0.1 eV, or by 0.3 for an early metal's d and 0.7 for a metal's p."}, "notes": ["Our DFT code projects the states on free atoms' orbitals, made orthogonal by Löwdin's method, and our own script averages over energy, so counts and shares are approximate.", "A shell's centre is the mean energy of the middle 80% of its filled states, over all its element's atoms, and its marks are the means around their 10% and 90% points. Its count includes its share of the bonds, so a formally empty shell has one too.", "Energies are from the valence-band top, and states are counted down to −12 eV, or −17 for Cs 5p, Np 6d and S 3p. A shell may have gaps between its marks, so its centre is a mean and needn't be a level. Weight in a distant band can pull a mark far out, and the centre too.", "In reality the 5f states of Np are much changed by spin–orbit coupling and by correlation, which are left out, so their figures are only a rough guide.", "The shares of the highest filled and the lowest empty state are means over any states that are degenerate with them. Those within 0.3 eV can differ, since a flatter band nearby can outweigh that state.", "The rest of the states lies in shells that aren't named, such as most elements' outer s, or in no orbital, as between the atoms. Most metals' empty p shells aren't projected on, so their neighbours' counts and shares take in part of that weight.", "The empty d shell of Cs isn't projected on, so the other atoms' shares take in part of that weight.", "The d shell of Np is wide enough to take in part of the neighbours' states, so its weight in the filled states can be too high.", "These states are calculated without spin–orbit coupling, which would split Cs 5p.", "The remaining notes are on the crystal's structure and ground state.", "A partly filled 5f shell has several states in r²SCAN, and a calculation can end in one that is up to 0.1 eV per atom above the lowest, with another gap and another ranking of the magnetic orders. An order of the 5f electrons can distort a crystal far more here than it really does: in our tests it strained a cubic one by 3.5%.", "The ground state's moments on neptunium are the spins alone, without the orbital moments that spin–orbit coupling brings. The real moments on neptunium, and their order, may be quite different, or they may vanish.", "r²SCAN puts the filled 5f levels of neptunium too high and the empty ones too low, so the real gap may be much wider than r²SCAN's.", "r²SCAN+rVV10 can choose the wrong magnetic order, or give one to a crystal that really has none."], "structure": {"cell": {"a": 7.929, "b": 7.943, "c": 8.476, "alpha": 89.88, "beta": 76.59, "gamma": 60.14}, "sites": [["Cs", "1a", 0, 0, 0], ["Cs", "1a", 0.3147, 0.3442, 0.0047], ["Li", "1a", 0.1508, 0.4243, 0.5098], ["Np", "1a", 0.1635, 0.9187, 0.4909], ["Np", "1a", 0.6594, 0.4224, 0.4969], ["Np", "1a", 0.6595, 0.9181, 0.4971], ["S", "1a", 0.0369, 0.2271, 0.3259], ["S", "1a", 0.0451, 0.7311, 0.3273], ["S", "1a", 0.2739, 0.1076, 0.6649], ["S", "1a", 0.2817, 0.6169, 0.6663], ["S", "1a", 0.5555, 0.7206, 0.3167], ["S", "1a", 0.5658, 0.2249, 0.3267], ["S", "1a", 0.7498, 0.6164, 0.6683], ["S", "1a", 0.7679, 0.1177, 0.6742]], "relaxed_in": "r²SCAN+rVV10", "starting_structure": "a calculated one from the Alexandria database"}, "values": {"filled_shells": {"Cs 5p": {"electrons_per_atom": 6.0, "centre_eV": -8.07, "lower_mark_eV": -8.3, "upper_mark_eV": -7.9}, "Np 6d": {"electrons_per_atom": 2.4, "centre_eV": null, "lower_mark_eV": null, "upper_mark_eV": -1.7}, "Np 5f": {"electrons_per_atom": 3.9, "centre_eV": -0.89, "lower_mark_eV": -2.1, "upper_mark_eV": -0.2}, "S 3p": {"electrons_per_atom": 4.6, "centre_eV": -2.01, "lower_mark_eV": -3.2, "upper_mark_eV": -0.9}}, "shares_within_0.3_eV_of_the_valence_band_top_percent": {"Np 5f": 72, "S 3p": 25, "Np 6d": 1, "the rest": 2}, "shares_within_0.3_eV_of_the_conduction_band_bottom_percent": {"Np 5f": 71, "S 3p": 22, "Np 6d": 4, "the rest": 3}, "shares_of_the_highest_filled_state_percent": {"Np 5f": 63, "S 3p": 33, "Np 6d": 2, "the rest": 2}, "shares_of_the_lowest_empty_state_percent": {"Np 5f": 67, "S 3p": 23, "Np 6d": 6, "the rest": 4}, "other_spins_edge_below_the_valence_band_top_eV": 0.73, "other_spins_edge_above_the_conduction_band_bottom_eV": 1.07, "top_and_bottom_have_opposite_spins": false}, "ground_state": {"method": "r²SCAN+rVV10", "program": "our DFT code", "energy_above_hull_meV_per_atom": 75, "magnetic_order": "ferromagnetic", "kind_of_order_is_decided_in_this_method": false}, "notes_on_the_results": {"notes": ["Part of Np 6d lies far down, among the s bands, which pull its lower mark down to −11.9 eV, and can pull its centre too, which comes out at −4.17 eV, so neither is given as a value.", "The highest energy at which Cs 5p holds most of the states is −7.89 eV, and the next band begins 4.05 eV above that.", "The remaining notes are on the crystal's structure and ground state.", "The crystal's relaxation began in space group R3m with 14 atoms in the primitive cell, and didn't keep that symmetry."]}, "run_times": {"this_property": ["Our DFT code, r²SCAN+rVV10 single point with density of states (28 atoms, 36 k-points, 240-point k-mesh for the density of states, spin-polarised): 47 min on 16 vCPUs (Intel Xeon)."]}}